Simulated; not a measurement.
{"formula": "Zr5Ga3", "space_group": "P6_3/mcm", "property": "magnetic moments under pressure", "method": {"name": "r²SCAN, from cells of slightly less and more volume with the shape and atoms relaxed, at 0 K", "program": "dft", "known_error": "In our tests of r²SCAN on three strongly magnetic metals, the net moment's fall with pressure was within 12% of the measured one in two of them, but three times too small in YFe₂, and in 29 crystals whose d ln m/d ln V was 1 or more, another meta-GGA found no magnetic order in half, and typically differed by a factor of two in the rest."}, "caution": "The crystal's structure or ground state is in some doubt; see the notes after the results.", "values": {"log_moment_slope_with_log_volume": 2.18, "hydrostatic_bulk_modulus_GPa": 112}, "structure": {"cell": {"a": 8.091, "c": 5.768}, "sites": [["Zr", "4d", "1/3", "2/3", 0], ["Zr", "6g", 0.2429, 0, 0.25], ["Ga", "6g", 0.6079, 0, 0.25]], "relaxed_in": "r²SCAN", "starting_structure": "a calculated one from the Materials Project"}, "ground_state": {"method": "r²SCAN", "program": "dft", "energy_above_hull_meV_per_atom": 4, "magnetic_order": "ferromagnetic"}, "notes_on_the_results": {"notes": ["With 2% less and more volume (steps of 0.02 in ln V), and the shape and atoms relaxed, in the same magnetic order, the pressure changes by +2.33 and −2.17 GPa, which is a bulk modulus of 112 GPa. Each 1% of volume changes a by 0.29% and c by 0.42%.", "The integral of the spin density's size, which is 0.17 μB per atom, changes by −4.49% when squeezed and by +4.22% when stretched, so d ln m/d ln V is 2.18. The net moment changes by −0.041 and +0.037 μB per formula unit.", "The remaining notes are on the crystal's structure and ground state.", "Learned potentials relaxed some other structures of this formula and put them higher, and DFT didn't calculate them, so one may still be lower.", "DFT often gives a metal weak moments that the real one lacks, so this one's may not be real."]}, "run_times": {"this_property": ["r²SCAN relaxation in a fixed cell, 5 runs (16 atoms, 324 k-points, spin-polarised): from 22 s (1 step) to 42 s (3 steps) on 16 vCPUs (AMD EPYC), summing to 2.7 min."]}}